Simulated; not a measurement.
{"formula": "Ba2Zn(PO4)2", "space_group": "C2/m", "property": "effective masses", "method": {"name": "r²SCAN without spin–orbit coupling or phonons, as the bare bands' conductivity masses, averaged over each edge's carriers at 300 K", "program": "The DFT code and BoltzTraP2 26.3.1", "known_error": "In our tests against HSE06 with spin–orbit coupling, r²SCAN's mean masses were 8% off for the electrons of 12 semiconductors and 13% off for the holes of nine, which were mostly too light."}, "notes": ["A carrier's mass is the harmonic mean over directions.", "The distance to the next band is the least at one k-point, among the states within 0.1 eV of the edge.", "Coordinates of k are in the reciprocal axes of the conventional cell.", "The remaining notes are on the crystal's structure and ground state.", "The gap in r²SCAN is typically 20 to 30% too narrow, by our tests."], "values": {"electron_mass_mₑ": 0.6, "electron_masses_by_direction_mₑ": {"along b": 0.47, "at 29° from [101]": 0.64, "at 3° from [10−1]": 0.75}, "electron_density_of_states_mass_mₑ": 0.6, "effective_density_of_conduction_states_at_300_K_per_cm3": 1.2e+19, "conduction_bottom_at": "Γ", "distance_to_the_next_conduction_band_eV": 1.44, "hole_mass_mₑ": 2.2, "hole_masses_by_direction_mₑ": {"along b": 1.2, "at 3° from a": 2.3, "at 3° from the normal to the ab plane": 8.8}, "hole_density_of_states_mass_mₑ": 2.5, "effective_density_of_valence_states_at_300_K_per_cm3": 9.6e+19, "valence_top_at": "zone-boundary point k = (1, 0, 0)", "distance_to_the_next_valence_band_eV": 0.36}, "structure": {"cell": {"a": 12.203, "b": 5.199, "c": 6.877, "beta": 105.4}, "sites": [["Ba", "4i", 0.3258, 0, 0.2862], ["Zn", "2a", 0, 0, 0], ["P", "4i", 0.3644, 0, 0.798], ["O", "4i", 0.2438, 0, 0.654], ["O", "4i", 0.453, 0, 0.6788], ["O", "8j", 0.1249, 0.2583, 0.0638]], "relaxed_in": "r²SCAN", "starting_structure": "a calculated one, made by putting other elements into a structure from the Materials Project or the Crystallography Open Database and relaxing it with the learned potential PET-OMat"}, "ground_state": {"method": "r²SCAN", "program": "dft", "energy_above_hull_meV_per_atom": 37, "magnetic_order": "none"}, "run_times": {"this_property": ["r²SCAN single point with band energies, 5 runs (13 atoms, 48 k-points): from 9 s (bands at 72 k-points) to 14 s (bands at 320 k-points) on 16 vCPUs (AMD EPYC), summing to 60 s.", "r²SCAN single point with band energies (13 atoms, 48 k-points, bands at 5 k-points): 8 s on 4 vCPUs (AMD EPYC).", "BoltzTraP2, band interpolation and Boltzmann transport (13 atoms, 3 bands, 517 irreducible k-points): 22 s on 4 vCPUs (Intel Xeon).", "Together these used 18 vCPU-minutes."]}}